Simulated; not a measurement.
{"formula": "Ti", "space_group": "P6_3/mmc", "property": "sound speeds, the Debye temperature, and rough estimates of the thermal conductivity", "method": {"name": "Christoffel's equation for sound, starting from the crystal as relaxed in r²SCAN+rVV10", "program": "dft", "run_in": "r²SCAN+rVV10", "by_quantity": ["Debye temperature, longitudinal speed of sound, transverse speed of sound: r²SCAN+rVV10, from the elastic constants"], "in_general": "The elastic constants, from strained cells in the ground state's own method, give the speeds and the Debye temperature. Cahill's model gives the conductivity of a glass, and Slack's formula a rough one for the crystal, with no scattering calculated and the anharmonicity guessed from Poisson's ratio. In our test on 51 measured crystals, with r²SCAN's elastic constants, Slack's was typically off by a factor of 2.6, either way. The ground state's own program gives the stresses. Our own scripts fit the elastic constants to them, and apply the published formulas."}, "values": {"longitudinal_sound_speed_of_a_polycrystal_in_km/s": 6.43, "shear_sound_speed_of_a_polycrystal_in_km/s": 3.42, "Debye_mean_of_the_sound_speeds_in_km/s": 3.82, "highest_sound_speed_in_any_direction_in_km/s": 6.59, "lowest_sound_speed_in_any_direction_in_km/s": 3.35, "acoustic_impedance_of_a_polycrystal_in_MRayl": 29.8, "Debye_temperature_from_the_elastic_constants_in_K": 441, "least_lattice_thermal_conductivity_at_300_K_by_Cahill's_model_in_W/(m_K)": 0.96, "lattice_thermal_conductivity_at_300_K_by_Slack's_formula_in_W/(m_K)": null}, "structure": {"cell": {"a": 2.928, "c": 4.625}, "sites": [["Ti", "2c", "1/3", "2/3", 0.25]], "relaxed_in": "r²SCAN+rVV10", "starting_structure": "a measured one from the Crystallography Open Database"}, "notes_on_the_results": {"notes": ["Sound, from the elastic constants by the DFT code's r²SCAN+rVV10: in a polycrystal 6.43 km/s lengthwise and 3.42 in shear, from a bulk modulus of 120 GPa, a shear modulus of 54.1 GPa and a density of 4.63 g/cm³. Its acoustic impedance is 29.8 MRayl.", "The three waves' speeds in km/s are 6.45, 3.37 and 3.35 along a; 6.59, 3.37 and 3.37 along c. Over all directions they range from 3.35 to 6.59.", "Debye temperature: 441 K, from a mean speed of 3.82 km/s, which is over the single crystal's directions and weights the slowest waves most.", "Cahill's model gives 0.96 W/(m K) at 300 K for the conductivity that its lattice would have as a glass, which is roughly the least that it could have.", "In r²SCAN+rVV10 it is a metal, whose electrons carry and scatter heat, so Slack's estimate is left out."]}, "run_times": {"this_calculation": ["r²SCAN+rVV10 relaxation in a fixed cell for the elastic constants, 4 runs (2 atoms, 14,112 k-points): from 6 s (1 step) to 68 s (4 steps) on 16 vCPUs, summing to 2.3 min."]}}